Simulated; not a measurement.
{"formula": "Mn2Sb", "space_group": "P4/nmm", "property": "relaxed structure and ground state", "method": {"name": "LAK", "program": "VASP 6.6.1", "in_general": "The crystal is relaxed with density functional theory in VASP, a plane-wave PAW code, using LAK, a meta-GGA functional, with spin. DFT starts from a learned potential's guess (PET-MAD or PET-OMat) where that lies near the starting structure, and from the starting structure too where the guess goes far. A few collinear magnetic orders are tried wherever a moment survives, and the relaxation keeps the starting symmetry unless such an order lowers it. All this is at 0 K, for perfectly ordered crystals, without zero-point energy, spin–orbit coupling, a Hubbard U or long-range dispersion forces. VASP gives the energies, forces and stresses, and our own optimiser moves the atoms and the cell, with the stress corrected for the finite cutoff."}, "structure": {"origin_choice": 2, "cell": {"a": 4.318, "c": 6.575}, "sites": [["Mn", "2a", 0.75, 0.25, 0], ["Mn", "2c", 0.25, 0.25, 0.2853], ["Sb", "2c", 0.25, 0.25, 0.722]], "relaxed_in": "LAK", "starting_structure": "a measured one from the Crystallography Open Database", "before_relaxation": {"space_group": "P4/nmm", "origin_choice": 2, "cell": {"a": 4.078, "c": 6.557}, "sites": [["Mn", "2a", 0.75, 0.25, 0], ["Mn", "2c", 0.25, 0.25, 0.2897], ["Sb", "2c", 0.25, 0.25, 0.7207]]}}, "values": {"volume_Å3_per_atom": 20.43, "density_g_per_cm3": 6.28, "formation_energy_eV_per_atom": -0.114, "band_gap_eV": 0.0, "magnetic_order": "antiferromagnetic", "net_spin_moment_μB_per_formula_unit": 0.0, "largest_atomic_spin_moment_μB": 4.37}, "measured": ["Measured at an unlisted temperature: a = 4.078 Å and c = 6.557 Å (Zeitschrift für Kristallographie 171, 23, 1985; COD 9008320). The relaxed volume is 12.4% larger. In the measured cell, the relaxed fractional coordinates put every atom within 0.03 Å of its measured place."], "notes_on_the_results": {"notes": ["Relaxed Mn₂Sb: space group P4/nmm, 6 atoms in the primitive cell, 20.43 Å³ per atom, 6.28 g/cm³", "Neighbours: Mn1 has 4 Sb at 2.83 Å and 8 Mn (4 at 2.86 and 4 at 3.05 Å) [cuboctahedron]. Mn2 has 4 Mn at 2.86 Å and 5 Sb (1 at 2.87 and 4 at 3.05 Å). Sb has 9 Mn (4 at 2.83, 1 at 2.87 and 4 at 3.05 Å).", "Formation energy: −0.114 eV per atom, from antiferromagnetic δ-Mn (space group Im-3m, not its usual form) and rhombohedral Sb (space group R-3m).", "Magnetism: undecided, since the lowest states are too close to rank with confidence. One has a net moment of 0.8 μB per formula unit, and the results here are for another, which is antiferromagnetic, with no net moment. Spins are opposed in all of the Mn1–Mn2 pairs at 2.86 Å and in none of the Mn1–Mn1 pairs at 3.05 Å. The spins form alternating (001) layers, 1.9 to 2.8 Å apart. The moments within atomic spheres, whose radii are about 0.4 of each atom's shortest bond and so grow with it, are Mn1 ±3.79, Mn2 ±4.37, Sb ±0.05 μB.", "This is the lowest state found from 20 collinear starts. On one structure close to the final one, rougher runs with fewer k-points give the states these energies in meV per Mn, by the share of pairs that are opposed: this order (all of Mn1–Mn2 at 2.86 Å and all of Mn2–Mn2 at 4.16 Å), −99; all of Mn1–Mn2 at 2.86 Å and none of Mn2–Mn2 at 4.16 Å, −99; none of Mn1–Mn2 at 2.86 Å and all of Mn2–Mn2 at 4.16 Å, −20; parallel, 0. With each relaxed and with the full k-points, this state lies 38 meV per Mn below parallel spins. The list leaves out further states, from +16.5 up.", "Band gap (LAK): none, so it is a metal. The density of states at the Fermi level, averaged over about 0.1 eV, is 0.30 per eV per atom."]}, "run_times": {"this_calculation": ["VASP, LAK single point, 16 runs (spin-polarised, light settings): from 2.4 min (6 atoms, 75 k-points) to 29 min (12 atoms, 128 k-points) on 4 vCPUs, summing to 2.5 h.", "VASP, LAK single point, 11 runs (spin-polarised): from 5.4 min (6 atoms, 384 k-points) to 62 min (12 atoms, 256 k-points) on 16 vCPUs, summing to 3.4 h.", "The learned potential PET-OMat, finite-difference Hessian to precondition DFT's relaxation, 13 runs: from 5 s (12 atoms) to 13 s (6 atoms) on 4 vCPUs (AMD EPYC), summing to 1.9 min.", "VASP, LAK relaxation, 9 runs (spin-polarised): from 5.1 min (6 atoms, 150 k-points, 3 steps) to 92 min (12 atoms, 90 k-points, 8 steps) on 16 vCPUs, summing to 4.7 h.", "VASP, LAK relaxation, 4 runs (12 atoms, spin-polarised): from 33 min (105 k-points, 3 steps) to 74 min (256 k-points, 4 steps) on 32 vCPUs, summing to 3.6 h.", "VASP, LAK single point with band energies (12 atoms, 256 k-points, bands at 240 k-points, spin-polarised): 55 min on 16 vCPUs (AMD EPYC).", "Together these used 270 vCPU-hours."]}}